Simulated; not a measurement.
{"reaction": "[ZnMe(OtBu)]2 → 2 ZnMe(OtBu)", "what": "Splitting the dimer of (tert-butoxo)(methyl)zinc, in the gas", "ligands": {"Me": "methyl", "OtBu": "tert-butoxo"}, "about": "Each species is calculated as one uncharged molecule in vacuum, in its lowest form found, whatever its form in a real solid, liquid or vapour. Molecules are chosen to fill series, and some have never been made.", "series": ["Splitting the dimer of Zn(OtBu)Z, in the gas", "Splitting the dimer of ZnMeZ, in the gas"], "method": {"program": "The DFT code, in Gaussian basis sets, with all electrons and scalar relativity (X2C).", "structures": "Shapes, conformers and spins were searched with the learned potential OrbMol-v2. The lowest few of each spin were then relaxed in PBE0-D3(BJ), which also gave the harmonic vibrations. That used x2c-TZVPPall on C and H, and the energies' basis on other atoms.", "energies": "Single points on those structures, each with a search for lower electronic states, in x2c-TZVPPall (quadruple zeta from K on) with added diffuse functions, and with no counterpoise correction. Open shells are unrestricted, and so is a singlet where that lowers it. Each species has the spin that is lowest in ωB97M-V, which is the main method. ωB97M(2) is a double hybrid.", "CCSD(T)": "On restricted Hartree–Fock orbitals, in x2c-TZVPPall, plus MP2's change on going to x2c-QZVPPall with added diffuse functions. Hf to Hg instead have cc-pwCVTZ-PP and cc-pwCVQZ-PP, with core potentials. The valence is correlated, with any shells just under it, and the rest is frozen. It isn't extrapolated to a complete basis.", "thermal_terms": "An ideal gas at 1 bar, of rigid rotors with PBE0-D3(BJ)'s unscaled harmonic vibrations. The entropy of modes under about 100 cm⁻¹ is damped by Grimme's formula. Only one conformer counts, so entropies and free energies of floppy molecules are rough. All the methods share these terms, and the spin–orbit shift.", "charges_and_bond_orders": "Intrinsic charges and spin populations come from the DFT code's own form of intrinsic atomic orbitals, and bond orders are Wiberg–Mayer indices in similar orbitals.", "spin_orbit_coupling": "Only degenerate radicals' first-order lowering is counted, from their PBE0 orbitals, or for a free atom from the DFT code's built-in PBE atom."}, "check_against_measurements": "This reaction counts as unchecked, as the check had too few cases like it. On 20 measured enthalpies of splitting dimers (halides of Li, Na, K, Al, Ga, In, Sn and Fe, and Al2Me6), ωB97M-V is off by a mean of 5 kJ/mol (3.1%), and passes the marks that were set beforehand.", "check_of_the_search": "Of 139 random reactions that were searched again, with 2.5 times the effort and other random starts, 0 of 263 species and 2 of 32 saddles came out over 4 kJ/mol lower. The largest fall in a barrier was 41 kJ/mol (13%). The reaction enthalpies moved by a mean of 0.1 kJ/mol (0.04%). That leaves out 1 whose repeat hadn't ended.", "products_less_reactants": {"enthalpy_at_298_K_kJ_per_mol": {"ωB97M-V": 161.9, "PBE0-D3(BJ)": 154.4, "r²SCAN-D4": 156.8, "ωB97M(2)": 160.9, "CCSD(T)": 176.0}, "agreement": "The 5 values agree on its sign. They span 22 kJ/mol, or 13% of ωB97M-V's.", "its_parts_kJ_per_mol": {"ωB97M-V electronic energy": 167.6, "spin–orbit shift": 0.0, "PBE0-D3(BJ) zero-point energy": -4.2, "heating to 298 K": -1.5}, "PBE0-D3(BJ)_entropy_at_298_K_J_per_mol_K": 192, "ωB97M-V_Gibbs_energy_at_1_bar_kJ_per_mol": {"298 K": 105, "500 K": 63, "700 K": 22}, "D3(BJ)_dispersion's_part_of_PBE0's_value_kJ_per_mol": 26.8}, "ceilings_on_the_rate": {"method": "A rough ceiling, as no path was searched: the equilibrium constant, times the rate at which the two products would rejoin if every collision of hard spheres 5 Å across did so, and at most kT/h. A barrier to rejoining, a change of spin or the need to line up makes the real rate lower, perhaps by powers of ten. It's the forward rate alone, in the high-pressure limit, so a small molecule at a reactor's pressure can be far slower, and a surface far faster. The rates aren't checked against measurements, and an error of 10 kJ/mol changes one 8-fold at 300 °C. The methods share their entropies, whose error can be tenfold too, and isn't in the spread.", "200 °C": {"log10_of_the_rate_per_s": {"ωB97M-V": 1.8, "PBE0-D3(BJ)": 2.6, "r²SCAN-D4": 2.3, "ωB97M(2)": 1.9, "CCSD(T)": 0.2}, "spread_across_methods_in_powers_of_ten": 2.4, "in_ωB97M-V": {"set_by": "the products' parting", "ΔH_kJ_per_mol": 159, "log10_of_the_prefactor_of_exp(−ΔH/RT)_per_s": 19.3}}, "300 °C": {"log10_of_the_rate_per_s": {"ωB97M-V": 4.9, "PBE0-D3(BJ)": 5.6, "r²SCAN-D4": 5.4, "ωB97M(2)": 5.0, "CCSD(T)": 3.6}, "spread_across_methods_in_powers_of_ten": 2.0, "in_ωB97M-V": {"set_by": "the products' parting", "ΔH_kJ_per_mol": 157, "log10_of_the_prefactor_of_exp(−ΔH/RT)_per_s": 19.3}}, "400 °C": {"log10_of_the_rate_per_s": {"ωB97M-V": 7.1, "PBE0-D3(BJ)": 7.7, "r²SCAN-D4": 7.5, "ωB97M(2)": 7.2, "CCSD(T)": 6.0}, "spread_across_methods_in_powers_of_ten": 1.7, "in_ωB97M-V": {"set_by": "the products' parting", "ΔH_kJ_per_mol": 156, "log10_of_the_prefactor_of_exp(−ΔH/RT)_per_s": 19.2}}}, "species": [{"species": "[ZnMe(OtBu)]2", "name": "(tert-butoxo)(methyl)zinc dimer", "formula": "C10H24O2Zn2", "spin": "singlet", "starts_relaxed": {"by the learned potential": 64, "by DFT, until clearly higher": 2}, "in_PBE0-D3(BJ)": {"bonds_to_the_centre": [{"ligand": "Me", "count": 2, "distances_Å": {"Zn–C": 1.934}, "bond_order": 0.65, "relaxed_force_constant_N_per_m": 224, "ligand's_intrinsic_charge_e": -0.56}, {"ligand": "OtBu", "count": 2, "binds": "bridging", "distances_Å": {"Zn–O": [1.941, 1.948]}, "sum_of_those_bonds'_orders": 0.42, "ligand's_intrinsic_charge_e": -0.77}], "angles_degrees": {"C–Zn–O": [139, 141], "O–Zn–O": [80]}, "distance_between_the_centres_Å": 2.97, "bond_order_between_the_centres": 0.0, "centre's_charge_e": {"intrinsic": 1.33, "Bader": 1.06}, "dipole_moment_D": 0.0, "highest_filled_level_eV": -7.01, "orbital_gap_eV": 6.57, "zero_point_energy_kJ_per_mol": 847.8, "entropy_at_298_K_J_per_mol_K": 654, "strongest_harmonic_infrared_bands_[cm⁻¹,km/mol]": [[629, 181], [980, 308], [1221, 288], [3042, 143], [3131, 243]], "atoms_Å": "Zn 0.000 0.000 0.000; C 0.868 -1.728 -0.003; H 0.558 -2.308 -0.876; H 1.954 -1.628 -0.041; H 0.611 -2.306 0.887; C 0.468 2.685 -2.914; C 1.164 2.364 -1.597; C 2.289 1.366 -1.827; C 1.713 3.637 -0.966; O 0.218 1.793 -0.710; H 0.053 1.776 -3.352; H -0.349 3.392 -2.748; H 1.160 3.130 -3.632; H 3.042 1.774 -2.503; H 1.901 0.444 -2.266; H 2.776 1.118 -0.882; H 2.191 3.408 -0.012; H 0.906 4.351 -0.786; H 2.450 4.116 -1.615; Zn -1.374 2.633 0.035; C -2.236 4.363 0.051; H -1.947 4.925 0.942; H -3.323 4.264 0.060; H -1.956 4.958 -0.821; C -1.850 -0.017 2.957; C -2.541 0.270 1.630; C -3.680 1.256 1.833; C -3.068 -1.022 1.019; O -1.596 0.838 0.738; H -1.450 0.906 3.381; H -1.022 -0.715 2.809; H -2.541 -0.458 3.678; H -4.433 0.850 2.510; H -3.309 2.191 2.259; H -4.163 1.482 0.880; H -3.541 -0.817 0.056; H -2.250 -1.728 0.857; H -3.803 -1.498 1.671"}}, {"species": "ZnMe(OtBu)", "name": "(tert-butoxo)(methyl)zinc", "formula": "C5H12OZn", "spin": "singlet", "starts_relaxed": {"by the learned potential": 32, "by DFT, until clearly higher": 2}, "in_PBE0-D3(BJ)": {"bonds_to_the_centre": [{"ligand": "Me", "count": 1, "distances_Å": {"Zn–C": 1.905}, "bond_order": 0.67, "relaxed_force_constant_N_per_m": 244, "ligand's_intrinsic_charge_e": -0.52}, {"ligand": "OtBu", "count": 1, "distances_Å": {"Zn–O": 1.769}, "bond_order": 0.41, "relaxed_force_constant_N_per_m": 334, "ligand's_intrinsic_charge_e": -0.75}], "angles_degrees": {"C–Zn–O": [175]}, "centre's_charge_e": {"intrinsic": 1.27, "Bader": 0.99}, "dipole_moment_D": 1.27, "highest_filled_level_eV": -7.14, "orbital_gap_eV": 6.64, "zero_point_energy_kJ_per_mol": 421.8, "entropy_at_298_K_J_per_mol_K": 423, "strongest_harmonic_infrared_bands_[cm⁻¹,km/mol]": [[718, 60], [1016, 130], [1232, 148], [3103, 83], [3132, 66]], "atoms_Å": "Zn 0.000 0.000 0.000; C 0.531 -0.108 -1.827; H 0.807 -1.132 -2.085; H -0.285 0.200 -2.483; H 1.389 0.538 -2.020; C -2.720 0.612 1.756; C -1.337 0.815 2.366; C -1.353 0.407 3.834; C -0.921 2.277 2.237; O -0.396 -0.014 1.724; H -2.721 0.913 0.703; H -3.001 -0.441 1.812; H -3.481 1.203 2.270; H -1.632 -0.643 3.925; H -2.062 1.009 4.407; H -0.359 0.534 4.265; H 0.084 2.416 2.639; H -1.604 2.941 2.773; H -0.917 2.582 1.186"}}], "notes_on_the_results": {"remarks": ["The dimer is bridged by 2 OtBu."]}, "run_times": ["search over shapes, conformers and spins, with the learned potential OrbMol-v2, 2 runs (19 to 38 atoms): 48 to 253 s each on 4 vCPUs (Intel Xeon).", "PBE0-D3(BJ) relaxations and vibrations, in the DFT code (38 atoms): 669 s on 16 vCPUs (AMD EPYC).", "single points in four functionals, with PBE0's charges and bond orders, in the DFT code (38 atoms): 237 s on 16 vCPUs (AMD EPYC).", "PBE0-D3(BJ) relaxations and vibrations, in the DFT code (19 atoms): 240 s on 8 vCPUs (AMD EPYC).", "single points in four functionals, with PBE0's charges and bond orders, in the DFT code (19 atoms): 86 s on 8 vCPUs (AMD EPYC).", "CCSD(T) in a triple-zeta basis, and MP2 in a quadruple-zeta one, in the DFT code (38 atoms): 146 s on one H200.", "CCSD(T) in a triple-zeta basis, and MP2 in a quadruple-zeta one, in the DFT code (19 atoms): 378 s on 16 vCPUs (AMD EPYC)."]}